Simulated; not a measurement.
{"formula": "Rb2NiCo2S4", "space_group": "Fmmm", "property": "relaxed structure and formation energy", "method": {"name": "r²SCAN", "program": "dft", "known_error": "On compounds other than oxides and halides in our tests, it missed measured formation enthalpies by 0.06 eV per atom and volumes by 1.6% on average. Its competing phases and elements may have used any of our builds. Put on one zero, their energies agreed within 0.13 meV per atom in nine of ten, but about one magnetic run in fifty ended in another state."}, "notes": ["A learned potential took the relaxation's first steps, and DFT finished it. No distortion of lower symmetry was looked for, except any that an order of spins or orbitals brings, so the crystal may be unstable against one.", "The hull is built from a list of measured and predicted phases of these elements, in the same method. Most of those were relaxed by a learned potential and then loosely by DFT, which in a few left the potential's cell as it was.", "In our tests the cohesive energies of 22 transition metals missed by 0.4 eV per atom on average, and a compound carries its elements' errors in proportion.", "Our list of phases has no other structure of this formula, so none was compared.", "Its gap is called direct or indirect in the zone of the magnetic cell, which is twice as large as the crystal's primitive cell and folds its bands.", "r²SCAN's large moments can open a gap in a chalcogenide or pnictide of Fe, Co or Ni that is really a metal, as FeSe is, though a real gap may also be over twice as wide.", "r²SCAN can choose the wrong magnetic order, or give one to a crystal that really has none."], "structure": {"cell": {"a": 5.77, "b": 9.896, "c": 14.026}, "sites": [["Rb", "8i", 0, 0, 0.3377], ["Ni", "4a", 0, 0, 0], ["Co", "8e", 0.25, 0.25, 0], ["S", "16m", 0, 0.1667, 0.1038]], "relaxed_in": "r²SCAN", "before_relaxation": {"source": "a calculated one from the Open Quantum Materials Database", "space_group": "Fmmm", "cell": {"a": 5.758, "b": 9.981, "c": 14.06}, "sites": [["Rb", "8i", 0, 0, 0.341], ["Ni", "4a", 0, 0, 0], ["Co", "8e", 0.25, 0.25, 0], ["S", "16m", 0, 0.1665, 0.1038]]}}, "values": {"formation_energy_eV_per_atom": -0.817, "energy_above_hull_meV_per_atom": 38, "cohesive_energy_eV_per_atom": 3.86, "band_gap_eV": 0.82, "gap_is_direct": true, "least_direct_gap_eV": 0.82, "density_g_per_cm3": 3.95, "volume_Å3_per_atom": 22.25, "magnetic_order": "antiferromagnetic", "kind_of_order_is_decided_in_this_method": true, "net_moment_μB_per_formula_unit": 0.0, "dimensions_of_bonding": 3, "is_polar": false, "nearest_neighbours_Å": {"Ni–S": 2.2, "Co–S": 2.21, "Rb–S": 3.4}, "neighbours": {"Rb": "8 S (2 at 3.40, 4 at 3.42 and 2 at 3.67 Å), 4 Co at 3.66 Å and 2 Ni at 3.68 Å", "Ni": "4 S at 2.20 Å [NiS₄ square, angles 83 to 97°]", "Co": "4 S at 2.21 Å [CoS₄ square, angles 82 to 98°]", "S": "1 Ni at 2.20 Å, 2 Co at 2.21 Å and 4 Rb (1 at 3.40, 2 at 3.42 and 1 at 3.67 Å)"}, "shortest_distances_of_other_pairs_Å": {"Ni–Co": 2.86, "Co–Co": 2.88, "Rb–Rb": 3.79}, "lowest_mixture_of_other_formulas": [{"formula": "Rb2Co3S4", "space_group": "Ibam", "share_of_atoms": 0.667, "formation_energy_eV_per_atom": -0.843, "structure_is_from": "the Materials Project"}, {"formula": "Rb2Ni3S4", "space_group": "Fmmm", "share_of_atoms": 0.333, "formation_energy_eV_per_atom": -0.878, "structure_is_from": "the Materials Project"}], "energy_above_that_mixture_meV_per_atom": 38}, "notes_on_the_results": {"notes": ["Through its 4 S, Ni shares edges with 4 Co. Through its 4 S, Co shares edges with 2 Ni and 2 Co. That count leaves out Rb.", "The formation energy is relative to bcc Rb, ferromagnetic fcc Ni, ferromagnetic fcc Co (lower in r²SCAN than its usual form) and orthorhombic S₈."]}, "run_times": {"relaxation_and_ground_state": ["The learned potential PET-OMat, first guess at the structure, which DFT may not use (9 atoms): 8 s on 4 vCPUs (AMD EPYC).", "r²SCAN single point, 14 runs: from 10 s (9 atoms, 84 k-points, light settings) to 49 s (18 atoms, 48 k-points, spin-polarised, light settings) on 4 vCPUs (Intel Xeon), summing to 6.8 min.", "r²SCAN single point, 4 runs (spin-polarised): from 10 s (18 atoms, 96 k-points) to 46 s (18 atoms, 48 k-points, light settings) on 16 vCPUs, summing to 83 s.", "r²SCAN relaxation (9 atoms, 84 k-points, spin-polarised, 6 steps): 13 s on 16 vCPUs (AMD EPYC).", "r²SCAN single point with band energies, 2 runs (18 atoms, 96 k-points, spin-polarised): 23 s (bands at 71 k-points) and 29 s (bands at 15 k-points) on 16 vCPUs.", "Together these used 67 vCPU-minutes."]}}